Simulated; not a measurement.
{"material": "amorphous TeO₂", "defect": "electrons trapped by the film itself, singly and as a closed-shell pair", "method": "These results are calculated by density functional theory, in the hybrid HSE06 unless a key names another functional. The film is modelled by 6 periodic cells, with no surface, which were chosen from 8 for a low energy and a wide gap. First the learned potential PET-MAD-S 1.6 quenched them from the melt at about 50 K/ps, with springs to keep hot anions from pairing. r²SCAN then aged each by keeping whichever of over 100 local disturbances lowered it, and r²SCAN+rVV10 relaxed it to zero stress. Plain r²SCAN then relaxed its atoms once more. Each site is one cell, with the deepest trap that was found in it at each charge. A pair can lie elsewhere than a single carrier, or switch several bonds, so U needn't be one trap's. Our plane-wave PAW DFT code relaxed each charge at fixed volume and spin, first in r²SCAN (500 eV) from distorted starts and from the neighbouring charges' structures, and then in HSE06 (450 eV) from the best of those, at Γ. Spin–orbit coupling and zero-point motion are left out. Charged cells have Kumagai and Oba's correction, and vertical levels that of Gake et al., both in our own code, with the film's dielectric constants from perturbation theory in r²SCAN, at Γ in one to three of its cells.", "known_error": "In our tests, mostly on vacancies, H and main-group guests in oxides and nitrides, a site's thermodynamic level in HSE06 moved by 0.05 eV in VASP at the same structures (root mean square), by 0.2 in a cell four times as large, and by 0.2 with 60% more starts, which moved a mean of six sites by 0.1. Most hardly moved, and a few by 1 eV or more. Those starts moved HSE06's vertical levels by 0.4 eV, and formation energies in both HSE06 and r²SCAN by 0.2, apart from two sites in Si₃N₄. Where we compared them, HSE06's gaps of such cells lay from about 1.5 eV under measured ones (SiO₂ and AlN) to about 1 over (Nb₂O₅), so whether a level near an edge is in a real film's gap isn't settled.", "check_against_measurements": "In HSE06, eleven vertical levels in amorphous oxides were 0.9 eV from measured absorption, photoemission and detrapping energies (root mean square), which misses our bar of 0.6, though an absorption also has the attraction that these leave out. The error in a change was 1.2 eV, against 2.1 for predicting none. HSE06's thermodynamic levels in two silicate glasses failed against redox potentials in melts: under 80% of pairs were in order, and changes were worse than predicting none. A melt compensates each charge and these cells don't, and the errors follow the defect's charge, by about 1 eV for each unit.", "definitions": "A level is the Fermi level at which two relaxed charges are equal in energy, whatever barrier lies between them. A vertical level keeps the atoms of its first charge, and has no attraction between electron and hole. Each method's edges are its own highest filled and lowest empty levels of the same cell with nothing added. They can be tail states, and they and the film's own traps can lie on the miscoordinated atoms that a fast quench leaves. U is the level at which a charge gains an electron less that at which it loses one. A carrier counts as spread if under about half of it lies in a sphere of 15 atoms' volume. So small a cell can't hold a shallow, hydrogen-like state. A state with no unpaired electron is spin-restricted. Each method has its own state of each charge, which is the lowest that it found, except that one with a spread carrier has to be 0.7 eV lower to count. Charges that weren't tried can be lower, as the film itself can trap further carriers. A bond is any contact within 0.45 Å of the covalent radii's sum that no third atom bridges at over 80°. An atom's spin or share is that in its Voronoi cell.", "charges_tried": ["0", "−1", "−2"], "site": "3 of 6", "the_host_cells_atoms_by_number_of_bonds_in_r2scan": {"O": {"1": 4, "2": 59, "3": 5}, "Te": {"3": 6, "4": 21, "5": 7}}, "structure_before_relaxing_made_from_the_r2scan_host": {"lattice_angstrom": [[11.689, 0.413, 0.108], [0.408, 12.159, -0.186], [0.103, -0.189, 11.283]], "positions_angstrom": {"O1": [3.26, 4.94, 6.33], "O2": [4.18, 8.96, 10.59], "O3": [10.74, 4.18, 10.02], "O4": [5.55, 7.62, 1.23], "O5": [5.64, 3.93, 7.05], "O6": [0.35, 11.66, 9.03], "O7": [6.47, 4.13, 11.32], "O8": [8.82, 3.0, 3.57], "O9": [9.01, 12.42, 3.95], "O10": [1.46, 7.11, 0.15], "O11": [7.77, 5.45, 6.95], "O12": [10.88, 8.06, 4.29], "O13": [7.81, 9.71, 9.44], "O14": [1.95, 4.43, 10.61], "O15": [10.85, 7.01, 6.99], "O16": [8.89, 3.19, 0.95], "O17": [8.99, 0.51, 8.38], "O18": [0.44, 1.87, 5.2], "O19": [8.43, 5.95, 0.67], "O20": [6.99, 1.53, 10.5], "O21": [9.34, 10.75, 6.12], "O22": [8.94, 6.04, 4.64], "O23": [3.32, 7.07, 8.17], "O24": [5.22, 1.36, 7.02], "O25": [9.99, 0.0, 0.33], "O26": [1.69, 9.09, 3.88], "O27": [10.62, 7.76, 0.66], "O28": [4.15, 11.23, 5.41], "O29": [8.18, 9.56, 4.22], "O30": [6.61, 2.47, 1.99], "O31": [1.73, 1.72, 9.94], "O32": [3.09, 8.32, 1.69], "O33": [6.19, 5.41, 9.15], "O34": [1.6, 1.04, 2.68], "O35": [4.72, 3.92, 3.41], "O36": [8.31, 3.49, 9.14], "O37": [-0.43, -0.4, 6.59], "O38": [5.25, 12.32, 0.53], "O39": [4.53, 6.67, 3.9], "O40": [9.64, 10.31, 2.04], "O41": [8.12, 8.68, 0.53], "O42": [9.12, 7.38, 9.28], "O43": [6.41, 10.2, 6.38], "O44": [9.87, 3.98, 5.93], "O45": [3.16, 2.78, 8.02], "O46": [11.67, 6.57, 9.51], "O47": [6.04, 2.11, 4.54], "O48": [1.32, 6.47, 2.78], "O49": [2.12, 3.72, 2.27], "O50": [3.59, 11.19, 2.5], "O51": [4.33, 10.13, 8.07], "O52": [3.75, 5.55, 1.47], "O53": [4.48, 1.19, 9.74], "O54": [6.17, 12.07, 3.06], "O55": [6.7, 7.77, 7.94], "O56": [3.46, 1.34, 4.48], "O57": [1.02, 9.96, -0.29], "O58": [2.28, 9.59, 6.5], "O59": [5.37, 9.34, 3.53], "O60": [10.89, 2.61, 7.91], "O61": [13.44, 7.4, 5.84], "O62": [10.43, 5.86, 2.52], "O63": [10.73, 1.4, 2.59], "O64": [6.58, 7.69, 5.28], "O65": [7.82, 2.35, 6.4], "O66": [0.48, 2.58, 0.81], "O67": [7.73, 11.53, 0.38], "O68": [3.0, 11.38, 9.91], "Te69": [7.51, 4.32, 1.57], "Te70": [2.09, 5.96, 7.38], "Te71": [4.98, 1.97, 2.93], "Te72": [4.38, 9.57, 6.23], "Te73": [6.7, 0.92, 5.91], "Te74": [9.26, 10.42, 0.15], "Te75": [0.16, 5.71, -0.1], "Te76": [0.6, 11.78, -0.38], "Te77": [10.84, 6.19, 4.36], "Te78": [8.11, 4.29, 5.34], "Te79": [9.74, 10.68, 4.1], "Te80": [10.57, 11.31, 7.82], "Te81": [9.13, 7.36, 1.74], "Te82": [5.95, 5.99, 7.35], "Te83": [7.79, 8.96, 6.11], "Te84": [2.77, 12.04, 4.05], "Te85": [2.89, 9.55, 9.37], "Te86": [10.13, 6.02, 8.36], "Te87": [2.26, 3.03, 0.23], "Te88": [6.46, 3.32, 9.58], "Te89": [9.98, 2.54, 9.64], "Te90": [4.12, 3.04, 6.4], "Te91": [8.81, 1.54, 2.38], "Te92": [10.5, 1.92, 6.14], "Te93": [3.95, 7.2, 0.35], "Te94": [7.35, 7.98, 9.83], "Te95": [6.05, 7.59, 3.32], "Te96": [1.2, 8.15, 1.98], "Te97": [6.43, 12.06, 10.26], "Te98": [5.39, 10.77, 1.97], "Te99": [0.35, 2.43, 2.8], "Te100": [0.9, 8.7, 5.53], "Te101": [2.93, 0.85, 8.75], "Te102": [3.2, 5.15, 3.25]}}, "gap_in_hse06_ev": 3.94, "gap_in_r2scan_ev": 3.1, "levels": [{"charges": "0/−1", "above_valence_edge_in_hse06_ev": 3.14, "below_conduction_edge_in_hse06_ev": 0.8, "above_valence_edge_in_r2scan_ev": 2.61}, {"charges": "−1/−2", "above_valence_edge_in_hse06_ev": 1.89, "below_conduction_edge_in_hse06_ev": 2.05, "above_valence_edge_in_r2scan_ev": 1.42}, {"charges": "0/−2", "above_valence_edge_in_hse06_ev": 2.52, "below_conduction_edge_in_hse06_ev": 1.42, "above_valence_edge_in_r2scan_ev": 2.02}], "vertical_levels": [{"from_charge": "−1", "to_charge": "0", "above_valence_edge_in_hse06_ev": 0.48, "below_conduction_edge_in_hse06_ev": 3.46}, {"from_charge": "−1", "to_charge": "−2", "above_valence_edge_in_hse06_ev": 3.02, "below_conduction_edge_in_hse06_ev": 0.92}, {"from_charge": "−2", "to_charge": "−1", "above_valence_edge_in_hse06_ev": 0.97, "below_conduction_edge_in_hse06_ev": 2.97}], "u_by_charge_in_hse06_ev": {"−1": -1.25}, "gained_by_the_glass_itself_in_hse06_ev": 0.18, "gained_by_the_glass_itself_in_r2scan_ev": 0.12, "states_in_hse06": [{"charge": "0", "unpaired_electrons": 0, "lowest_of_the_charges_tried_at_fermi_levels": "below 2.52 eV", "unpaired_electrons_tried_in_either_method": [0], "starts": {"HSE06": 1, "r²SCAN": 7}, "largest_force_ev_per_angstrom": 0.029, "relaxed_positions_of_atoms_that_moved_over_0.15_angstrom": {"O1": [1.86, 4.83, 6.82], "O2": [4.79, 8.72, 10.31], "O3": [10.86, 3.94, 10.15], "O5": [4.52, 4.2, 7.6], "O6": [0.54, 11.5, 9.1], "O7": [6.73, 4.11, 11.07], "O8": [8.73, 2.72, 4.07], "O9": [8.79, 12.34, 4.02], "O10": [1.39, 6.92, -0.12], "O11": [8.65, 6.08, 6.32], "O12": [11.15, 8.25, 4.22], "O13": [7.98, 9.48, 9.42], "O14": [1.93, 4.12, 10.81], "O15": [11.23, 6.82, 6.93], "O16": [8.83, 3.36, 1.41], "O17": [9.12, 0.53, 8.48], "O18": [0.12, 1.66, 5.11], "O19": [8.63, 6.0, 0.82], "O22": [8.2, 5.35, 3.62], "O23": [3.99, 6.86, 8.02], "O24": [4.4, 1.55, 7.03], "O26": [1.81, 9.63, 3.91], "O27": [10.68, 7.95, 0.77], "O30": [6.63, 2.63, 2.33], "O31": [1.75, 1.31, 10.43], "O32": [2.99, 8.42, 1.13], "O33": [6.59, 5.25, 8.68], "O34": [1.42, 1.08, 2.79], "O35": [4.72, 4.02, 3.56], "O36": [8.51, 3.34, 9.12], "O38": [5.23, 12.49, 0.59], "O39": [4.62, 6.77, 3.8], "O41": [8.14, 8.65, 0.75], "O42": [9.18, 7.12, 8.83], "O45": [2.4, 2.55, 8.27], "O46": [11.98, 6.02, 9.18], "O47": [5.89, 2.21, 4.77], "O48": [1.45, 6.63, 2.63], "O49": [2.12, 3.82, 2.43], "O50": [3.55, 11.36, 2.51], "O51": [4.58, 10.11, 7.91], "O54": [6.09, 12.2, 3.1], "O55": [6.57, 7.71, 7.86], "O57": [0.74, 9.56, -0.38], "O58": [2.45, 9.63, 6.6], "O61": [13.37, 7.64, 5.72], "O62": [10.66, 6.0, 2.6], "O63": [10.48, 1.43, 2.68], "O65": [7.06, 2.25, 7.19], "O66": [0.37, 2.59, 1.04], "O67": [7.59, 11.41, 0.42], "O68": [3.27, 11.01, 10.02], "Te69": [7.4, 4.6, 1.54], "Te70": [1.4, 6.46, 7.5], "Te71": [4.91, 2.07, 3.12], "Te72": [4.47, 9.6, 6.03], "Te73": [6.05, 1.04, 6.26], "Te74": [9.09, 10.28, 0.23], "Te75": [0.14, 5.25, -0.43], "Te76": [0.55, 11.5, -0.33], "Te77": [11.81, 6.53, 3.99], "Te78": [8.15, 4.34, 5.16], "Te81": [9.29, 7.42, 1.92], "Te82": [5.48, 6.01, 7.31], "Te85": [3.42, 9.33, 9.21], "Te86": [9.86, 5.71, 7.72], "Te87": [2.2, 2.82, 0.66], "Te88": [6.61, 3.23, 9.36], "Te89": [10.07, 2.32, 9.63], "Te90": [3.22, 3.2, 6.74], "Te91": [8.5, 1.66, 2.52], "Te92": [10.27, 1.86, 6.24], "Te93": [4.07, 7.14, 0.24], "Te94": [7.46, 7.73, 9.56], "Te95": [6.13, 7.71, 3.25], "Te96": [1.0, 8.25, 1.17], "Te98": [5.34, 10.93, 1.98], "Te99": [0.05, 2.34, 3.02], "Te100": [1.02, 9.06, 5.44], "Te101": [2.75, 0.67, 8.98]}}, {"charge": "−1", "unpaired_electrons": 1, "carriers": "bound", "correction_included_in_hse06_ev": 0.02, "atoms_with_most_spin": [{"atom": "Te79", "spin": 0.6, "bonds": "O at 1.87, O at 1.97, O at 2.31 Å"}], "other_minima": [{"uncorrected_energy_over_this_in_hse06_ev": 0.24, "unpaired_electrons": 1}, {"uncorrected_energy_over_this_in_hse06_ev": 0.31, "unpaired_electrons": 1}], "unpaired_electrons_tried_in_either_method": [1], "starts": {"HSE06": 6, "r²SCAN": 22}, "largest_force_ev_per_angstrom": 0.042, "relaxed_positions_of_atoms_that_moved_over_0.15_angstrom": {"O1": [1.82, 4.78, 6.73], "O2": [4.53, 8.78, 10.42], "O3": [10.78, 4.04, 10.35], "O5": [4.42, 4.27, 7.72], "O6": [0.27, 11.31, 9.3], "O7": [6.4, 4.2, 11.17], "O8": [8.96, 3.54, 3.42], "O9": [8.36, 13.58, 4.69], "O10": [1.5, 6.97, -0.08], "O11": [8.48, 5.85, 6.83], "O12": [10.99, 8.18, 4.06], "O13": [7.92, 9.55, 9.02], "O14": [1.88, 4.02, 10.97], "O15": [11.14, 6.73, 6.99], "O16": [8.73, 3.22, 0.69], "O17": [8.96, 0.29, 8.57], "O18": [0.32, 1.71, 5.49], "O19": [8.52, 6.09, 0.37], "O22": [9.23, 6.11, 4.37], "O23": [3.96, 6.96, 7.9], "O24": [4.53, 1.61, 7.17], "O25": [10.2, -0.15, 0.79], "O26": [1.76, 9.41, 3.71], "O27": [10.69, 8.0, 0.53], "O29": [8.2, 9.34, 4.3], "O30": [6.63, 2.68, 2.54], "O31": [1.56, 1.34, 10.36], "O32": [3.03, 8.3, 1.4], "O33": [6.41, 5.34, 8.81], "O34": [1.33, 0.91, 2.97], "O35": [4.59, 4.12, 3.51], "O36": [8.35, 3.58, 9.31], "O37": [-0.42, -0.38, 6.91], "O38": [5.32, 12.51, 0.7], "O39": [4.48, 6.81, 3.82], "O40": [9.38, 10.04, 1.94], "O41": [8.18, 8.69, 0.16], "O42": [9.23, 7.15, 9.03], "O45": [2.36, 2.57, 8.24], "O46": [12.06, 6.01, 9.25], "O47": [5.6, 2.5, 4.98], "O48": [1.19, 6.47, 2.53], "O49": [2.04, 3.76, 2.51], "O50": [3.68, 11.38, 2.59], "O53": [4.29, 1.18, 9.87], "O54": [6.22, 12.26, 3.27], "O55": [6.57, 7.7, 7.73], "O56": [3.3, 1.42, 4.59], "O57": [0.98, 9.6, -0.2], "O60": [10.75, 2.57, 8.24], "O61": [13.23, 7.55, 5.61], "O62": [10.43, 6.02, 2.19], "O63": [10.38, 1.31, 3.53], "O64": [6.59, 7.54, 5.23], "O65": [7.08, 2.62, 7.26], "O66": [0.19, 2.4, 1.27], "O68": [3.03, 11.03, 10.03], "Te69": [7.6, 4.59, 1.22], "Te70": [1.37, 6.42, 7.38], "Te71": [4.88, 2.22, 3.23], "Te73": [6.27, 1.27, 6.27], "Te74": [9.29, 10.56, 0.13], "Te75": [0.23, 5.39, -0.33], "Te76": [0.71, 11.47, -0.2], "Te77": [11.24, 6.35, 3.85], "Te78": [8.45, 4.64, 5.19], "Te79": [9.54, 10.65, 4.16], "Te80": [10.5, 11.13, 7.9], "Te81": [9.18, 7.57, 1.51], "Te82": [5.44, 6.03, 7.29], "Te83": [7.69, 8.71, 6.24], "Te84": [2.79, 12.0, 4.19], "Te85": [3.2, 9.33, 9.25], "Te86": [9.92, 5.66, 8.04], "Te87": [1.98, 2.68, 0.8], "Te88": [6.42, 3.38, 9.32], "Te89": [9.79, 2.54, 10.06], "Te90": [3.32, 3.14, 6.73], "Te91": [8.38, 1.75, 3.08], "Te92": [10.4, 1.81, 6.55], "Te94": [7.49, 7.89, 9.62], "Te96": [1.07, 8.15, 1.41], "Te97": [6.32, 12.15, 10.34], "Te98": [5.5, 11.0, 2.13], "Te99": [0.04, 2.2, 3.41], "Te100": [0.94, 8.94, 5.26], "Te101": [2.69, 0.76, 8.98], "Te102": [3.09, 5.3, 3.23]}}, {"charge": "−2", "unpaired_electrons": 0, "carriers": "bound", "lowest_of_the_charges_tried_at_fermi_levels": "above 2.52 eV", "correction_included_in_hse06_ev": 0.1, "trapped_pairs": [{"what": "a pair of electrons", "mainly_on": [{"atom": "Te79", "share": 0.52, "bonds": "O at 1.96, O at 2.05, O at 2.37 Å"}]}], "unpaired_electrons_tried_in_either_method": [0], "starts": {"HSE06": 1, "r²SCAN": 42}, "largest_force_ev_per_angstrom": 0.026, "relaxed_positions_of_atoms_that_moved_over_0.15_angstrom": {"O1": [1.83, 4.79, 6.75], "O2": [4.53, 8.77, 10.4], "O3": [10.8, 3.99, 10.34], "O5": [4.47, 4.29, 7.68], "O6": [0.27, 11.28, 9.36], "O7": [6.4, 4.21, 11.17], "O8": [8.99, 3.52, 3.39], "O9": [8.34, 13.79, 4.75], "O10": [1.5, 6.95, -0.06], "O11": [8.47, 5.8, 6.81], "O12": [11.02, 8.12, 4.08], "O13": [7.96, 9.58, 9.1], "O14": [1.87, 4.03, 11.02], "O15": [11.13, 6.73, 6.98], "O16": [8.72, 3.21, 0.68], "O17": [8.85, 0.3, 8.58], "O18": [0.3, 1.61, 5.53], "O19": [8.53, 6.07, 0.4], "O22": [9.28, 6.06, 4.36], "O23": [3.95, 6.97, 7.89], "O24": [4.53, 1.62, 7.2], "O25": [10.17, -0.18, 0.84], "O26": [1.74, 9.36, 3.65], "O27": [10.68, 7.97, 0.49], "O28": [4.31, 11.27, 5.4], "O29": [8.26, 9.42, 4.21], "O30": [6.61, 2.67, 2.55], "O31": [1.55, 1.36, 10.42], "O32": [3.03, 8.31, 1.4], "O33": [6.42, 5.36, 8.82], "O34": [1.31, 0.88, 2.99], "O35": [4.63, 4.16, 3.47], "O36": [8.34, 3.58, 9.31], "O37": [-0.57, -0.49, 6.89], "O38": [5.33, 12.55, 0.74], "O39": [4.5, 6.85, 3.85], "O40": [9.52, 10.0, 1.97], "O41": [8.18, 8.73, 0.28], "O42": [9.21, 7.15, 8.99], "O44": [10.01, 3.87, 5.94], "O45": [2.4, 2.6, 8.3], "O46": [12.08, 6.0, 9.25], "O47": [5.53, 2.54, 5.02], "O48": [1.27, 6.47, 2.58], "O49": [2.04, 3.77, 2.56], "O50": [3.7, 11.4, 2.61], "O53": [4.28, 1.19, 9.9], "O54": [6.22, 12.3, 3.31], "O55": [6.55, 7.73, 7.81], "O56": [3.24, 1.43, 4.63], "O57": [1.03, 9.6, -0.14], "O58": [2.39, 9.56, 6.33], "O60": [10.75, 2.51, 8.25], "O61": [13.23, 7.53, 5.61], "O62": [10.53, 6.0, 2.18], "O63": [10.37, 1.29, 3.55], "O65": [7.06, 2.65, 7.29], "O66": [0.17, 2.42, 1.33], "O68": [3.1, 11.06, 10.05], "Te69": [7.59, 4.57, 1.24], "Te70": [1.37, 6.43, 7.37], "Te71": [4.87, 2.26, 3.24], "Te72": [4.47, 9.55, 6.1], "Te73": [6.27, 1.3, 6.28], "Te75": [0.21, 5.4, -0.33], "Te76": [0.68, 11.47, -0.16], "Te77": [11.3, 6.3, 3.87], "Te78": [8.47, 4.58, 5.15], "Te79": [9.6, 10.8, 3.85], "Te80": [10.27, 11.06, 7.84], "Te81": [9.2, 7.53, 1.53], "Te82": [5.47, 6.1, 7.29], "Te84": [2.79, 11.99, 4.22], "Te85": [3.21, 9.37, 9.25], "Te86": [9.9, 5.65, 8.02], "Te87": [1.97, 2.69, 0.85], "Te88": [6.42, 3.4, 9.3], "Te89": [9.77, 2.51, 10.07], "Te90": [3.33, 3.14, 6.76], "Te91": [8.37, 1.71, 3.12], "Te92": [10.35, 1.74, 6.58], "Te94": [7.46, 7.89, 9.56], "Te96": [1.09, 8.16, 1.43], "Te97": [6.28, 12.17, 10.36], "Te98": [5.52, 11.03, 2.16], "Te99": [0.03, 2.17, 3.46], "Te100": [0.91, 8.93, 5.21], "Te101": [2.67, 0.77, 9.03], "Te102": [3.09, 5.33, 3.26]}}]}